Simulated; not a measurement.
{"material": "amorphous Ge₄₁Se₅₉", "family": "infrared chalcogenide glasses", "design": {"base": "Se", "second": "Ge", "second_percent": 41, "third": null, "third_percent": 0, "fourth": null, "fourth_percent": 0}, "nominal_atomic_percent": {"Ge": 41.0, "Se": 59.0}, "method": "One cell of this glass, which learned potentials quenched from the melt and DFT then relaxed. One cell's values scatter about the glass's. The melts were cooled under a load, which was chosen to bring six trial glasses near their measured densities. So fast a quench leaves more disorder than a real glass has, and the composition may really crystallise or unmix. VASP then calculated the cells in r²SCAN+rVV10 at one k-point, without spin. A cell counts as relaxed if no force is over 0.15 eV/Å. A learned potential proposes how the ions follow a strain or a field, and directions in which it slides are pinned. That can leave one cell's modulus a fifth too high. The moduli are Voigt's averages, an upper bound. Neighbours are counted within 0.4 Å of the sum of their covalent radii but not across four-membered rings, and their means are over the atoms. The mean bond length averages each kind of bond's median. The formation energy is from the elements' crystals and molecules, whose runs had their own cutoff and k-meshes, with no correction. The electrons' responses are plain r²SCAN's. The spectrum is of independent electrons on a finer mesh, with the empty bands raised by HSE06's shift. Tauc's line is fitted where α is 100,000 to 400,000 per cm. The index is at 1550 nm, from that spectrum alone. The index leaves out the defects' absorption, below the Tauc gap or under 0.25 eV in r²SCAN. A nearly gapless cell's index can be a fifth from the others'.", "check_against_measurements": {"summary": "Against measurements on chalcogenide films and glasses, this method's mean error, and its root-mean-square error in a change, were: density 3% low and 4% (32 cases, and 1 with no value); Young's modulus 14% low and 20% (32 cases); index 7% high and 11% (18 cases); dielectric constant κ 4% high and 24% (8 cases, and 2 with no value); Tauc gap 22% low and 29% (27 cases). Over amorphous materials of all sorts, they were 1% high and 2% for 50 bond lengths, and 1% high and 13% for 53 coordination numbers. Between like materials the Tauc gap did no better than predicting no change. There were too few cases to judge dielectric constant κ. No formation energy or thermal conductivity was compared.", "properties": {"density": {"bar": "met", "least_change_taken_as_resolved": "10%"}, "Young's modulus": {"bar": "missed, with an error in a change of 20%, against a bar of 13% and 44% for predicting no change", "least_change_taken_as_resolved": "22%"}, "refractive index": {"bar": "missed, with an error in a change of 11%, against a bar of 3.5% and 22% for predicting no change", "least_change_taken_as_resolved": "13%"}, "mean bond length": {"bar": "missed, with an error in a change of 2.7% among films, against a bar of 2% and 22% for predicting no change", "least_change_taken_as_resolved": "4%"}, "mean coordination number": {"bar": "missed, with an error in a change of 13% (15% among films), against a bar of 10% and 69% for predicting no change", "least_change_taken_as_resolved": "17%"}}, "failed": {"Tauc gap, between like materials": "an error in a change of 29%, against a bar of 9% and 24% for predicting no change"}}, "atoms_in_the_cell": {"Ge": 41, "Se": 59}, "density_g_per_cm3": 4.433, "youngs_modulus_gpa": 18.234, "mean_coordination": 2.8, "mean_bond_length_angstrom": 2.434, "formation_energy_ev_per_atom": -0.167, "bulk_modulus_gpa": 12.783, "shear_modulus_gpa": 7.223, "failures": [], "structure_from_the_learned_potential": {"cubic_cell_side_angstrom": 14.114, "positions_angstrom": {"Ge": [[8.25, 6.739, 10.593], [9.777, 10.164, 11.327], [9.783, 12.985, 0.502], [5.349, 8.783, 6.49], [10.498, 5.28, 0.996], [0.853, 3.691, 13.28], [5.059, 5.113, 12.083], [9.298, 12.656, 4.429], [6.52, 9.717, 9.128], [11.772, 12.185, 8.148], [0.481, 13.621, 9.851], [0.519, 10.573, 2.845], [5.263, 2.898, 4.512], [2.586, 7.904, 9.838], [8.105, 1.9, 5.197], [13.626, 7.54, 0.163], [11.35, 4.283, 5.891], [4.205, 4.958, 1.289], [3.542, 11.883, 1.123], [3.878, 2.314, 10.43], [7.524, 7.164, 0.343], [7.334, 1.915, 11.632], [0.666, 10.684, 13.935], [2.267, 10.198, 5.878], [4.142, 10.278, 12.407], [11.461, 0.026, 10.923], [3.246, 12.051, 9.03], [8.789, 9.945, 3.162], [3.733, 1.328, 13.906], [9.905, 5.708, 8.173], [8.526, 6.063, 3.839], [0.448, 10.533, 7.569], [1.918, 6.309, 5.982], [1.158, 5.79, 9.282], [9.143, 13.282, 10.453], [2.678, 2.867, 6.835], [11.798, 0.989, 5.108], [13.721, 3.715, 5.188], [10.319, 1.971, 13.537], [12.123, 8.429, 2.087], [12.195, 5.123, 11.602]], "Se": [[7.579, 6.098, 8.394], [1.912, 5.241, 0.8], [8.602, 13.964, 6.288], [6.624, 3.241, 6.465], [6.775, 1.557, 3.28], [13.609, 1.915, 3.71], [13.132, 9.523, 12.82], [9.826, 2.656, 11.356], [12.366, 9.814, 7.699], [7.456, 0.483, 9.575], [8.171, 4.959, 1.49], [7.717, 5.384, 12.414], [11.126, 6.73, 13.355], [7.672, 12.049, 2.753], [8.459, 0.989, 0.427], [0.263, 7.185, 7.314], [12.64, 12.037, 10.536], [5.482, 10.541, 0.155], [1.676, 9.104, 1.324], [3.179, 1.797, 4.779], [7.459, 8.877, 11.29], [4.287, 11.104, 6.829], [9.322, 11.318, 9.099], [13.896, 12.255, 1.358], [2.466, 3.957, 11.336], [11.688, 3.259, 0.893], [13.055, 9.396, 4.105], [4.805, 7.827, 8.755], [4.752, 14.062, 1.344], [0.374, 12.916, 7.38], [10.295, 9.796, 1.349], [3.227, 8.129, 12.152], [11.086, 6.371, 3.058], [3.39, 1.222, 8.394], [5.274, 3.266, 14.047], [10.77, 6.609, 6.182], [5.834, 3.607, 10.129], [9.65, 10.48, 5.312], [3.657, 5.025, 7.092], [1.44, 1.493, 0.097], [1.603, 10.189, 9.679], [5.012, 5.065, 3.558], [13.859, 6.782, 11.032], [10.7, 3.485, 8.045], [8.526, 12.086, 12.451], [3.224, 8.131, 4.966], [11.864, 0.124, 13.307], [10.622, 6.865, 10.134], [0.386, 3.022, 7.323], [12.935, 1.396, 9.742], [10.074, 2.993, 4.269], [2.051, 11.773, 4.153], [7.269, 8.165, 3.274], [5.073, 7.029, 0.598], [11.183, 13.527, 3.33], [4.394, 0.449, 11.789], [1.013, 5.265, 4.072], [2.366, 11.949, 12.775], [5.227, 11.352, 10.499]]}}, "structure_relaxed_by_dft": {"cubic_cell_side_angstrom": 14.196, "positions_angstrom": {"Ge": [[8.184, 6.833, 10.71], [9.685, 10.254, 11.528], [9.889, 13.153, 0.566], [5.537, 8.67, 6.588], [10.579, 5.398, 0.969], [0.886, 3.678, 13.429], [4.943, 5.125, 12.129], [9.453, 12.75, 4.511], [6.489, 9.746, 9.242], [11.727, 12.184, 8.244], [0.335, 13.642, 9.614], [0.709, 10.611, 2.984], [5.352, 2.848, 4.565], [2.452, 8.121, 9.825], [8.225, 1.916, 5.273], [13.718, 7.622, 0.105], [11.443, 4.308, 5.951], [4.27, 4.984, 1.301], [3.557, 12.019, 1.095], [3.869, 2.288, 10.499], [7.577, 7.22, 0.286], [7.323, 1.937, 11.73], [0.643, 10.779, 14.066], [2.495, 9.926, 6.07], [4.015, 10.394, 12.418], [11.5, 14.16, 10.994], [3.296, 11.988, 8.743], [8.949, 10.052, 3.163], [3.824, 1.349, 13.998], [9.852, 5.767, 8.215], [8.587, 6.175, 3.818], [14.165, 10.366, 7.062], [2.135, 6.317, 5.953], [1.182, 5.913, 9.321], [9.134, 13.382, 10.593], [2.718, 2.847, 6.898], [11.949, 1.005, 5.206], [13.842, 3.74, 5.242], [10.38, 2.058, 13.6], [12.286, 8.522, 2.094], [12.127, 5.235, 11.608]], "Se": [[7.526, 6.216, 8.483], [2.008, 5.321, 0.757], [8.777, 14.072, 6.378], [6.705, 3.245, 6.523], [6.868, 1.447, 3.389], [13.719, 1.931, 3.762], [13.196, 9.635, 12.907], [9.787, 2.724, 11.44], [12.062, 9.772, 8.06], [7.504, 0.556, 9.663], [8.261, 5.022, 1.476], [7.665, 5.418, 12.496], [11.16, 6.881, 13.413], [7.843, 12.18, 2.786], [8.586, 1.108, 0.549], [0.392, 7.198, 7.235], [12.69, 12.097, 10.671], [5.438, 10.638, 0.037], [1.706, 9.16, 1.288], [3.246, 1.786, 4.833], [7.356, 8.909, 11.515], [4.725, 11.055, 6.806], [9.157, 11.37, 9.328], [14.02, 12.279, 1.515], [2.391, 3.901, 11.353], [11.814, 3.409, 0.781], [13.278, 9.374, 4.165], [4.722, 7.84, 8.875], [4.89, 14.15, 1.318], [14.091, 12.939, 7.209], [10.478, 9.946, 1.359], [3.065, 8.277, 12.183], [11.192, 6.468, 3.036], [3.374, 1.184, 8.465], [5.33, 3.303, 14.098], [10.861, 6.625, 6.265], [5.845, 3.602, 10.234], [9.796, 10.544, 5.335], [3.733, 4.959, 7.203], [1.562, 1.534, 0.244], [1.521, 10.311, 9.343], [5.19, 4.995, 3.54], [13.877, 6.831, 11.08], [10.687, 3.555, 8.109], [8.527, 12.255, 12.656], [3.637, 7.883, 4.898], [11.928, 0.223, 13.379], [10.55, 6.952, 10.181], [0.403, 3.024, 7.367], [12.873, 1.387, 9.763], [10.138, 3.055, 4.293], [2.359, 11.619, 4.268], [7.377, 8.307, 3.187], [5.121, 7.065, 0.634], [11.359, 13.622, 3.437], [4.379, 0.43, 11.861], [1.108, 5.218, 4.107], [2.287, 12.095, 12.854], [5.108, 11.423, 10.51]]}}, "run_times": ["melt and quench on a learned NEP in LAMMPS, and an anneal on PET-MAD-S 1.6, 6 runs (100 atoms): 1,104 to 1,152 s each on 4 vCPUs (AMD EPYC).", "r²SCAN+rVV10 relaxation in VASP, 6 runs (100 atoms): 402 to 2,076 s each on 16 vCPUs (AMD EPYC, Intel Xeon).", "r²SCAN response to a field in VASP, 4 runs (100 atoms): 1,313 to 1,705 s each on 16 vCPUs (AMD EPYC).", "r²SCAN+rVV10 force constants in VASP, 4 runs (100 atoms): 468 to 787 s each on 16 vCPUs (AMD EPYC).", "r²SCAN+rVV10 elastic constants in VASP, 6 runs (100 atoms): 638 to 1,880 s each on 16 vCPUs (AMD EPYC, Intel Xeon).", "HSE06 levels in VASP, 4 runs (100 atoms): 142 to 211 s each on 16 vCPUs (AMD EPYC).", "r²SCAN optical spectrum in VASP, 4 runs (100 atoms): 346 to 645 s each on 16 vCPUs (AMD EPYC, Intel Xeon)."]}